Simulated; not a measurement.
{"formula": "Ag2Rh3O8", "space_group": "C2/m", "property": "magnetic ground state among collinear orders", "method": {"name": "r²SCAN", "program": "dft", "known_error": "On oxides and halides that come out as metals without a U in our tests, it told rightly whether a magnet has a net moment or is an antiferromagnet in 25 of 44, and gave moments to 32 of 38 that have no magnetic order. Its competing phases and elements may have used any of our builds. Put on one zero, their energies agreed within 0.13 meV per atom in nine of ten, but about one magnetic run in fifty ended in another state."}, "notes": ["The moments are spins alone, and a site's is that within a sphere whose radius is about 0.4 of its atom's shortest bond. That holds only a third to three quarters of a 4d or 5d ion's spin.", "A label such as Rh1 counts that element's sites, in the structure's order.", "Without a U, r²SCAN can turn an insulating oxide or halide with moments into a metal.", "r²SCAN can give a metal moments that are too large, or that the real one lacks, and can choose the wrong order."], "caution": "Some of these results are doubtful; see the notes after them.", "structure": {"cell": {"a": 11.559, "b": 6.091, "c": 5.229, "beta": 118.11}, "sites": [["Ag", "4i", 0.3018, 0, 0.797], ["Rh", "2a", 0, 0, 0], ["Rh", "4h", 0, 0.2574, 0.5], ["O", "4i", 0.0996, 0, 0.7677], ["O", "4i", 0.3912, 0, 0.2747], ["O", "8j", 0.0984, 0.2229, 0.2898]], "relaxed_in": "r²SCAN", "starting_structure": "a calculated one from the Alexandria database"}, "values": {"magnetic_order": "ferromagnetic", "kind_of_order_is_decided_in_this_method": false, "net_moment_μB_per_formula_unit": 0.93, "magnetisation_T": 0.067, "site_moments_μB": {"Ag": 0.06, "Rh1": 0.12, "Rh2": [0.4, -0.19], "O1": 0.05, "O2": 0.06, "O3": [0.17, -0.08]}, "spin_polarisation_at_fermi_level_percent": -43, "list_of_orders": [{"order": "parallel spins", "energy_meV_per_magnetic_atom": -3.2}, {"order": "parallel spins (0.1 μB on Rh)", "energy_meV_per_magnetic_atom": -0.5}, {"order": "spins opposed in all of the Rh1–Rh1 pairs at 6.43 Å (0.2 μB on only 1/3 of the Rh)", "energy_meV_per_magnetic_atom": 2.4}]}, "ground_state": {"method": "r²SCAN", "program": "dft", "energy_above_hull_meV_per_atom": 103}, "notes_on_the_results": {"notes": ["A second start reached a lower form with another magnetic state, so the kind of order isn't decided.", "By their coarse meshes of k-points, the list's energies can be several meV off.", "The polarisation is averaged over about 0.1 eV, and is negative since it favours the minority spin.", "In a separate calculation of its elastic constants at 0 K, a strain lowered the structure's energy, so it came out mechanically unstable. These values are for it undistorted.", "Started from a learned potential's guess instead, DFT relaxes the crystal into another form, with space group C2/m and 12.40 Å³ per atom, which is 8 meV per atom lower, and which the energy above the hull doesn't count. That form is antiferromagnetic, with moments of up to 0.48 μB within atomic spheres.", "This is the lowest state found from 15 collinear starts. The list's distances and energies, per magnetic atom, are from rougher runs with fewer k-points, on the structure relaxed from parallel spins. With the full k-points, and relaxed only where that promised a gain, the best other state lies 8.5 meV per magnetic atom higher. The list leaves out the state without moments, which lies at +6.6. The atoms that count as magnetic here are 1/3 of the Rh.", "In its magnetic order, a distortion shifts atoms by up to 0.02 Å, which is averaged out in the structure that is given.", "The majority spin has a gap of 0.06 eV, with the Fermi level within 0.05 eV of its lower edge.", "The ground state leaves out spin–orbit coupling, which is strong on Rh, and can change or remove the moments, and with them the order and any gap."]}}